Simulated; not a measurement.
{"formula": "Y7Pt3", "space_group": "P6_3mc", "property": "magnetic ground state among collinear orders", "method": {"name": "r²SCAN", "program": "dft", "known_error": "On metals with no moment on V to Ni or in an f shell in our tests, it told rightly whether a magnet has a net moment or is an antiferromagnet in 4 of 7, gave moments to 7 of 18 that have no magnetic order, and made weak magnets' moments several times too large."}, "notes": ["The moments are spins alone, and a site's is that within a sphere whose radius is about 0.4 of its atom's shortest bond.", "A label such as Y1 counts that element's sites, in the structure's order.", "The values with spin–orbit coupling rest on a further run, with no atom moved and the spins started along c. All the others leave it out.", "The polarisation is averaged over about 0.1 eV.", "r²SCAN can give a metal moments that are too large, or that the real one lacks, and can choose the wrong order."], "caution": "Some of these results are doubtful; see the notes after them.", "values": {"magnetic_order": "ferromagnetic", "kind_of_order_is_decided_in_this_method": true, "net_moment_μB_per_formula_unit": 2.51, "magnetisation_T": 0.11, "site_moments_μB": {"Y1": 0.21, "Y2": 0.08, "Y3": 0.13}, "spin_polarisation_at_fermi_level_percent": 24, "with_spin_orbit": {"sizes_of_spin_moments_μB": {"Y": {"from": 0.06, "to": 0.19}}, "net_spin_moment_μB_per_formula_unit": 2.18}, "without_it_on_the_same_k_points": {"sizes_of_spin_moments_μB": {"Y": {"from": 0.07, "to": 0.22}}, "net_spin_moment_μB_per_formula_unit": 2.5}, "list_of_orders": [{"order": "parallel spins", "energy_meV_per_magnetic_atom": 0}, {"order": "spins opposed in none of the Y1–Y1 pairs at 6.35 Å and 1/3 at 6.54 Å", "energy_meV_per_magnetic_atom": 9.1}, {"order": "spins opposed in all of the Y1–Y1 pairs at 6.35 Å (0.2 μB on only half of the Y)", "energy_meV_per_magnetic_atom": 14.3}, {"order": "no moments", "energy_meV_per_magnetic_atom": 50}]}, "structure": {"cell": {"a": 9.905, "c": 6.345}, "sites": [["Y", "2b", "1/3", "2/3", 0], ["Y", "6c", 0.1267, 0.8733, 0.1863], ["Y", "6c", 0.4605, 0.5395, 0.5104], ["Pt", "6c", 0.1895, 0.8105, 0.7676]], "relaxed_in": "r²SCAN", "starting_structure": "a calculated one from the Materials Project"}, "ground_state": {"method": "r²SCAN", "program": "dft", "energy_above_hull_meV_per_atom": 15}, "notes_on_the_results": {"notes": ["By their coarse meshes of k-points, the list's energies can be several meV off.", "This is the lowest state found from six collinear starts. The list's distances and energies, per magnetic atom, are from rougher runs with fewer k-points, on the structure relaxed from parallel spins. With the two compared states relaxed and with the full k-points, the best other state lies 8.4 meV per magnetic atom higher. Most of the moment lies outside the spheres of the atoms that count as magnetic, so these energies aren't couplings between those atoms' spins. The atoms that count as magnetic here are 4/7 of the Y."]}}